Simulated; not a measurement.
{"film": "TiAl", "face": "γ-TiAl(110)", "precursor": "Ti(N(CH3)2)2Cl2", "co_reactants": ["AlH3(N(CH3)3)"], "about": "A calculated cycle of thermal atomic layer deposition (ALD), in growth on one face of the film itself, so it says nothing of nucleation on another material. Its values are calculated, and use a measurement only where they say so. The precursor and the process may never have been tried, and volatility wasn't calculated. * marks an adsorbed species, (g) a gas and (s) a solid. Formulas show which atoms are joined, and no multiple bonds.", "caveat": "In rev-vdW-DF2's tests of this slab with Cl, CO and an adatom, a finer k-mesh than the energies' moved an energy of adsorption by up to 0.02 eV (1.3%), a wider cell (where the site was the same) by 0.02 eV (1.4%), and more held layers by 0.09 eV (6.0%), where the percentages are of those energies' mean size. The film is taken to be this form of the crystal, though it may grow in another, or be amorphous. The clean slab has no moment in rev-vdW-DF2, but r²SCAN+rVV10 has a magnetic state that is 5 meV an atom lower, which isn't used.", "series": ["Thermal ALD on γ-TiAl(110) with AlH3(N(CH3)3), in which the metal's precursor changes", "Thermal ALD on γ-TiAl(110) from Ti(N(CH3)2)2Cl2, in which the co-reactant changes", "Thermal ALD from Ti(N(CH3)2)2Cl2 and AlH3(N(CH3)3), in which the film or its face changes"], "conditions": "Ti(N(CH3)2)2Cl2 at 10 Pa for 2 s, then AlH3(N(CH3)3) at 100 Pa for 10 s, each followed by 5 s in vacuum.", "method": {"slab": "The slab was cut from the crystal at rev-vdW-DF2's lattice (a = 2.808, c = 4.064 Å), and is 8.4 Å thick, with its lowest 57% of atoms held and Al outermost. Its indices are those of the usual four-atom cell, whose a is √2 times that one. In rev-vdW-DF2 it had the lowest surface energy, by only 1 to 3%, of 8 endings of 5 low-index faces that aren't polar, each in its smallest cell, at chemical potentials midway between those of the film's equilibria with its two neighbouring solids.", "dft": "Plane-wave PAW DFT in our DFT code. Each adsorbed fragment and each step was calculated alone on a slab about 11 to 14 Å wide. Learned potentials proposed poses and paths, and rev-vdW-DF2 gave the structures and the adsorbates' harmonic vibrations. r²SCAN+rVV10, optB88-vdW and RPBE are single points on those. optB88-vdW is close kin to rev-vdW-DF2, so their agreement shows little. RPBE has no dispersion, and can leave a molecule unbound on those structures, which acts as a false barrier to its landing, so its kinetics means little for bulky precursors. r²SCAN+rVV10 would make this slab a magnet, so for states with a moment it ran without spin, and rev-vdW-DF2's change with spin was added. ", "network": "The steps were listed by rule: the loss of each ligand, the scissions of small fragments, chosen transfers of H and of ligands, and the ways to volatile products. A step outside that list may be faster. A metal complex or silane that any of our cycles doses is taken only in the pose in which it lands, even where a step makes it on the face. Some have a form that is lower by 0.2 to about 2 eV, so such a step can be far too slow. A larger ligand breaks down only by the one or two routes that a rough search with the learned potential PET-MAD found easiest, and takes H in one order. That choice matters: for one Ru precursor, adding other cycles' carbon fragments cut the growth 7 to 600 times, and the precursor's own deposition thousands of times. The co-reactant by itself runs on all this cycle's steps, which depend on the precursor's ligands, so its own deposit, and whether growth counts as self-limited, can differ greatly between cycles on one face.", "rates": "Harmonic transition-state theory, on the adsorbates' own modes less a saddle's lowest, with those under 50 cm⁻¹ raised to that, and ideal gases with their full entropy. There's no tunnelling, and equivalent paths count once. Diffusion and a molecule's landing in its adsorbed state are assumed to have no barrier. An atom joins or leaves a solid, with no barrier, as a bare adatom. On a flat face a lone one usually lies well above the solid, so the last ligand may leave more easily at a real step or island. A metal atom can also do so with one of the face's O, as at a kink, and in a further run with one halogen. Either can give etching, which may or may not be real. Where DFT's layers of a compound film's own elements, or of Al or Zn, gather into islands, atoms also pass straight between those and the solids, which can speed etching as well as growth, though a step's values are a lone adatom's. Other atoms first have to leave theirs.", "simulation": "Our own mean-field rate equations, with 15 sites a nm² and nothing fitted to measurements, ran from the clean face for up to 100 cycles. Residues can go on building up for thousands, so even a growth that isn't marked as still changing may later fall, or stop. By-products never return, one with a metal, Si or B but no C or H leaves no faster than its vapour pressure in that functional allows (where it isn't also a reactant, and the calculated solids and 100 Pa of O2 can make it up; RPBE's is often many powers of ten above the others', and can give false etching), and the face keeps its structure. In a cycle, residues stay on top and block the face, and a solid that their chemical potentials favour is only noted. The precursor was also run by itself, on the steps that all its cycles on this face share, and once more with its metal's carbides, nitrides, oxides and phosphides free to grow and one atomic layer of the film within reach. Any carbon of its own can also become graphite, with no barrier, in a third such run, and in no other. In those three its own O, and its N except on a nitride, are crowded as its other fragments are. No other solid has a surface of its own, so the model can miss the growth of an oxide that ends a real window. The cycles ended sooner only where they repeated exactly, or were very slow to integrate. Any others are marked as still changing if their deposit varied by over 5% plus 0.005 atoms a nm² in the last 30, unless they swing. A swing's mean can depend on the time steps. The metal and each calculated compound of the film's two elements can grow, with no barrier to nucleation or to mixing, though a bare metal atom reaches a compound only through its pure solid, and one atomic layer of the earlier film can react in each cycle, or in the whole of a reactant's run by itself. Many windows rest on that depth. Bare foreign adatoms that are under 1e-20 a site name no solid, unless the face also holds islands of them, or bare carbon chains.", "crowding": "A fragment's binding weakens as in DFT's layers of it, or of one with the same two or more atoms other than H, and steeply beyond the densest, which a small cell can make too sharp for a large ligand. Any other, and NH3, is raised by the layer's spreading pressure times its van der Waals footprint, and if it's volatile by at most its binding. Any attraction in DFT's layers is left out, unless single atoms gather into islands. A gas with a calculated vapour pressure counts as volatile above 1e-4 Pa, a sharp switch that can itself start or stop the growth. Only this cycle's own layers lend their curves, so another cycle on this face may crowd the same fragment differently. A molecule that may lie on top of the layer takes almost no room, so one that evaporates slowly can pile up past a layer. A metal complex's saddle is raised as its reactants are, and any other by the mean of its two sides. There are no hydrogen bonds between unlike species, so NH3 and H2O are hindered too much. In 5678 of our rev-vdW-DF2 calculations of a fragment or a saddle in a layer of another, made after this rule was chosen, the mean rise was 0.52 eV, and 0.80 eV by this rule, whose mean error was 0.50 eV (77% of the rises' mean size). 40% of those layers were of O, CO, Cl or F, and 75% on pure metals. A full layer can jam, since a step's products need their whole size in it, which can give a false lack of growth. Growth can be very sensitive to those sizes: making one residue 7% smaller cut one cycle's a hundredfold, and giving fragments that differ only in H their own sizes, in place of one, moved some onsets by over 200 K, in several functionals alike. The model also assumes that H crowds only H, that bare metal atoms crowd only each other, that a co-reactant's own O, N, halogen, Si, B, Al or Zn species crowd only each other (but for O beside a halide or oxide precursor), and that all the rest crowd each other. In DFT's layers those groups do crowd each other. The assumption stands in for a real layer's defects and for reactions on top of it, so the groups' amounts can add up to more than a real face holds. One further run has a single group. Where a layer was calculated in two cells, and its lone fragment binds more strongly in the wider one than in the narrower, that gain is left out, as is any smaller repulsion. Once off its Al, the alane's amine is crowded with the precursor's residues, on its own layer's curve, but is raised by at most its binding."}, "checks_against_measurements": ["This model missed our pass mark against published processes (70% of each outcome right, and temperatures within 50 K, better than guessing their median and 75% in order). So did an earlier version, whose cases guided its changes. It ran at its own doses, on flat faces, and is fitted to no case, but wasn't built blind to any. Growth counted, self-limited or not, at any temperature that the paper tried, unless one foreign solid stayed favoured. The figures are rev-vdW-DF2's. Its new cases are too few for a pass. Of 6 processes that grew the metal, it grew it in 3, but all of those are just old cases with one more dose. In 6 that grew an oxide or a nitride, it grew no metal, but nothing else either. For 7 precursors, its temperatures of decomposition were a mean 219 K from the published ones (42% of the absolute temperature; +162 K with its sign), or 120 K (23%; +40 K) if their carbon can become graphite, against 85 K for guessing their median. Many of the published ones are only upper bounds, and one is disputed. On the old cases, which are no test of the changes, it grew the metal in 19 of the 24 that did (RPBE in 4, and rev-vdW-DF2 in 2 if every adsorbate crowds every other), and wrongly in 3 of the 11 that didn't. It was off by 78 K (16%; +58 K) in 18 lowest reported temperatures of growth, against 47 K for guessing, and by 267 K (50%; +255 K) in 8 of decomposition, or 126 K (24%; +37 K) with graphite, against 86 K. Temperatures outside 50 to 650 °C count as those ends, and without graphite 9 of the 15 precursors didn't decompose below 650 °C. Most of the processes that grew the metal burn the ligands of Ru, Rh or Ir, and none confirms the model's growth from a chloride, or of a silicide or an aluminide.", "Against the tabulated enthalpies of 26 whole reactions of 12 precursors (halides, carbonyls and RuO₄), for each molecule of precursor, the mean absolute error was 1.57 eV (47% of the mean size) in rev-vdW-DF2, 1.59 (47%) in r²SCAN+rVV10, 1.94 (57%) in optB88-vdW and 1.76 (52%) in RPBE. Every one was too far uphill in every method, so the methods' spread doesn't show this error. VASP repeated three of them in all but RPBE, and was a further 0.05 to 0.36 eV uphill (2% to 13% of the error). In rev-vdW-DF2, 93 differences between them of over 0.3 eV (5.1 on average) were 15% off, and 95% had the right sign. So rev-vdW-DF2 missed our pass mark (0.5 eV and 15%). For 3 that burn two precursors' ligands, the mean absolute error was 5.53 eV (8.9% of the mean size) in rev-vdW-DF2, 4.46 (7.1%) in r²SCAN+rVV10, 5.67 (9.1%) in optB88-vdW and 4.88 (7.8%) in RPBE. So rev-vdW-DF2 missed our pass mark (the same).", "Against 15 barriers of small molecules on Ru, Rh, Ir and NiAl, derived from measurements (three are those of functionals that match molecular beams, one of them RPBE), the mean absolute error was 0.41 eV (46% of the mean size) in rev-vdW-DF2, 0.50 (55%) in r²SCAN+rVV10, 0.35 (39%) in optB88-vdW and 0.16 (18%) in RPBE. On average rev-vdW-DF2 put the 7 from the gas 0.56 eV (77%) too low, the 5 splittings on the surface 0.29 eV (31%) too low and the 3 recombinations 0.28 eV (22%) too high. In rev-vdW-DF2, 29 differences between them of over 0.2 eV (0.87 on average) were 58% off, and 86% had the right sign. So rev-vdW-DF2 missed our pass mark (0.2 eV and 25%, with differences under 50% off and 85% right in sign). RPBE met it. Trends between faces are barely tested. No measured case had a halogen, a precursor or a large ligand, or was on Mo or a silicide.", "Against 9 binding energies of H, O and small molecules on Ru, Rh and Ir, derived from measurements, the mean absolute error was 0.33 eV (29% of the mean size) in rev-vdW-DF2, 0.49 (43%) in r²SCAN+rVV10, 0.33 (29%) in optB88-vdW and 0.29 (25%) in RPBE. In rev-vdW-DF2, all of them were too strong. RPBE's error is mostly that of NH₃ and two alkanes, which it binds too weakly or not at all. In rev-vdW-DF2, 7 differences between them of over 0.2 eV (0.61 on average) were 25% off, and 100% had the right sign. So rev-vdW-DF2 missed our pass mark (0.2 eV and 25%, with differences under 50% off and 85% right in sign). Trends between faces are barely tested. No measured case had a halogen, a precursor or a large ligand, or was on Mo or a compound."], "this_network": {"fragments": 78, "steps": {"with a saddle": 127, "with no saddle on their lowest proposed path": 3, "dropped, since a fragment of theirs falls apart by itself": 1}, "layers": 17}, "how_steps_are_given": "All are for the bare face, and count from reactants that lie apart, so crowding changes them. A rate is the constant times each reactant's coverage, and a landing's is for one site at its dose's pressure. The bonds and the prefactor are rev-vdW-DF2's, and the prefactor goes with the electronic barrier at 300 °C. The lists of fastest steps rank only scissions, chosen transfers and desorption, and not additions or most other reverse steps, which may be faster.", "cycle": {"simulation": "rev-vdW-DF2's at 200 °C", "outcome": "the cycles deposit an excess of the co-reactant's metal, off the film's composition, with solid AlN favoured; the co-reactant by itself, from the clean face, goes on depositing its own metal", "its last cycle's balance for each Ti atom, to two figures, without traces but with side reactions, which an endless supply of gas can make huge": "Ti(N(CH3)2)2Cl2(g) + 5600 AlH3(N(CH3)3)(g) → 0.99 Al3Ti(s) + 4900 Al(s) + 1.6 AlH2(N(CH3)2)(g) + 0.16 AlCl3(g) + 0.24 AlHCl2(g) + 0.99 AlH2Cl(g) + 760 AlH3(g) + 5600 N(CH3)3(g) + 0.24 HN(CH3)2(g) + 7300 H2(g) + 0.48 CH4(g)", "route": "One closed route along that cycle's net flows, for one unit of Al3Ti. Others run beside it, so its net reaction needn't be the balance.", "net": {"reaction": "Ti(N(CH3)2)2Cl2(g) + 7 AlH3(N(CH3)3)(g) → Al3Ti(s) + 2 AlH2(N(CH3)2)(g) + 2 AlH2Cl(g) + 7 N(CH3)3(g) + 13/2 H2(g)", "electronic energy, and free energy at 200, 300 and 400 °C with each gas at 1 bar, in eV": {"rev-vdW-DF2": [2.86, -3.46, -4.66, -5.85], "r²SCAN+rVV10": [3.45, -2.88, -4.07, -5.27], "optB88-vdW": [3.75, -2.57, -3.77, -4.96], "RPBE": [1.08, -5.25, -6.44, -7.64]}, "agreement": "The functionals agree on the sign at 300 °C, where they differ by up to 2.67 eV, or 56% of its mean size.", "by_other_methods": {"about": "Enthalpy at 298 K, partly from measurement. The gases and the solid's free atoms are in each method, in Gaussians, with rev-vdW-DF2's vibrations. It has no spin–orbit coupling, whose lowering of a heavy atom would put deposition further downhill. No rate or simulation uses it. Against the tabulated enthalpies of 12 reductions of gaseous halides and oxides by H₂, the mean absolute error was 0.46 eV (20% of the mean size) in ωB97M-V, 0.55 (23%) in ωB97M(2) and 0.35 (15%) in CCSD(T). So ωB97M-V missed our pass mark (0.5 eV and 15%). On the 26 reactions by which the slabs' methods were checked, the mean absolute error was 0.72 eV (21% of the mean size) in ωB97M-V, 0.85 (25%) in ωB97M(2) and 0.32 (9.4%) in CCSD(T). On the 3 that burn ligands, the mean absolute error was 1.68 eV (2.7% of the mean size) in ωB97M-V, 1.68 (2.7%) in ωB97M(2) and 0.32 (2.1%) in CCSD(T) (on the 1 that gave a value). No scored case had Rh or Ir.", "enthalpy_at_25_°C_eV": {"CCSD(T)": 3.05, "ωB97M-V": 2.49, "ωB97M(2)": 3.02}}}, "doses": [{"dose": "Ti(N(CH3)2)2Cl2", "sum": "Ti(N(CH3)2)2Cl2(g) + 2 AlH* → Ti(CH3NCH2)(N(CH3)2)* + 2 AlCl* + 3 H*", "steps": [{"step": "Ti(N(CH3)2)2Cl2(g) → Ti(N(CH3)2)2Cl2*", "rev-vdW-DF2": [-2.32, 0.0, 3.7, 3.7, 3.7], "r²SCAN+rVV10": [-2.51, 0.0, 3.7, 3.7, 3.7], "optB88-vdW": [-2.41, 0.0, 3.7, 3.7, 3.7], "RPBE": [-0.43, 0.0, -1.4, -2.0, -2.3]}, {"step": "Ti(N(CH3)2)2Cl2* → Ti(N(CH3)2)2Cl* + Cl*", "rev-vdW-DF2": [0.26, 0.56, 7.4, 8.5, 9.2], "r²SCAN+rVV10": [0.3, 0.64, 6.6, 7.8, 8.6], "optB88-vdW": [0.26, 0.56, 7.4, 8.5, 9.2], "RPBE": [0.0, 0.47, 8.4, 9.2, 9.9], "bonds_at_the_saddle": "Ti–Cl 3.42 Å", "log10_prefactor": 13.4}, {"step": "Ti(N(CH3)2)2Cl* → Ti(N(CH3)2)2* + Cl*", "rev-vdW-DF2": [0.46, 0.52, 7.9, 8.8, 9.4], "r²SCAN+rVV10": [0.55, 0.65, 6.5, 7.7, 8.5], "optB88-vdW": [0.51, 0.52, 7.8, 8.8, 9.4], "RPBE": [0.38, 0.42, 8.9, 9.7, 10.2], "bonds_at_the_saddle": "Ti–Cl 3.40 Å", "log10_prefactor": 13.4}, {"step": "Ti(N(CH3)2)2* → Ti(CH3NCH2)(N(CH3)2)* + H*", "rev-vdW-DF2": [-0.28, 0.52, 8.4, 9.1, 9.7], "r²SCAN+rVV10": [-0.32, 0.56, 7.9, 8.8, 9.4], "optB88-vdW": [-0.26, 0.55, 8.1, 8.9, 9.5], "RPBE": [-0.14, 0.59, 7.6, 8.5, 9.2], "bonds_at_the_saddle": "C–H 1.59 Å", "log10_prefactor": 13.7}, {"step": "AlH* + Cl* → AlHCl*", "times": "2", "rev-vdW-DF2": [-0.17, 0.07, 11.6, 11.7, 11.8], "r²SCAN+rVV10": [-0.25, 0.09, 11.4, 11.6, 11.7], "optB88-vdW": [-0.18, 0.06, 11.7, 11.9, 11.9], "RPBE": [-0.27, 0.07, 11.7, 11.8, 11.9], "bonds_at_the_saddle": "Al–Cl 3.40 Å", "log10_prefactor": 12.4}, {"step": "AlHCl* → AlCl* + H*", "times": "2", "note": "Its lowest proposed path had no saddle. Any further barrier is the height of a pose on that path over the lowest one.", "rev-vdW-DF2": [-0.51, 0.06, 13.0, 13.1, 13.1], "r²SCAN+rVV10": [-0.55, 0.09, 12.7, 12.9, 13.1], "optB88-vdW": [-0.47, 0.1, 12.6, 12.9, 13.0], "RPBE": [-0.42, 0.15, 12.1, 12.4, 12.6], "log10_prefactor": 13.6}]}, {"dose": "AlH3(N(CH3)3)", "sum": "7 AlH3(N(CH3)3)(g) + Ti(CH3NCH2)(N(CH3)2)* + 2 AlCl* + 3 H* → Al3Ti(s) + 2 AlH2(N(CH3)2)(g) + 2 AlH2Cl(g) + 2 AlH* + 7 N(CH3)3(g) + 13/2 H2(g)", "steps": [{"step": "AlH3(N(CH3)3)(g) → AlH3(N(CH3)3)*", "times": "7", "rev-vdW-DF2": [-1.9, 0.0, 4.9, 4.9, 4.9], "r²SCAN+rVV10": [-2.16, 0.0, 4.9, 4.9, 4.9], "optB88-vdW": [-1.82, 0.0, 4.9, 4.9, 4.9], "RPBE": [-1.03, 0.0, 4.9, 4.9, 4.9]}, {"step": "AlH3(N(CH3)3)* → AlH2(N(CH3)3)* + H*", "times": "7", "rev-vdW-DF2": [-0.25, 0.22, 11.3, 11.6, 11.8], "r²SCAN+rVV10": [-0.3, 0.23, 11.2, 11.5, 11.8], "optB88-vdW": [-0.24, 0.28, 10.7, 11.1, 11.4], "RPBE": [-0.29, 0.3, 10.4, 10.9, 11.3], "bonds_at_the_saddle": "Al–H 2.28 Å", "log10_prefactor": 13.5}, {"step": "AlH2(N(CH3)3)* → AlH(N(CH3)3)* + H*", "times": "7", "rev-vdW-DF2": [-0.25, 0.16, 11.4, 11.7, 11.9], "r²SCAN+rVV10": [-0.27, 0.18, 11.1, 11.5, 11.7], "optB88-vdW": [-0.2, 0.21, 10.8, 11.2, 11.5], "RPBE": [-0.17, 0.26, 10.3, 10.8, 11.1], "bonds_at_the_saddle": "Al–H 2.36 Å", "log10_prefactor": 13.1}, {"step": "AlH(N(CH3)3)* → AlH* + N(CH3)3*", "times": "7", "rev-vdW-DF2": [-0.25, 0.37, 9.7, 10.4, 10.9], "r²SCAN+rVV10": [-0.2, 0.49, 8.4, 9.3, 10.0], "optB88-vdW": [-0.27, 0.34, 10.0, 10.6, 11.1], "RPBE": [-0.21, 0.27, 10.8, 11.3, 11.6], "bonds_at_the_saddle": "Al–N 2.86 Å", "log10_prefactor": 13.6}, {"step": "N(CH3)3* → N(CH3)3(g)", "times": "7", "rev-vdW-DF2": [1.06, 1.06, 6.4, 8.1, 9.3], "r²SCAN+rVV10": [1.15, 1.15, 5.4, 7.3, 8.6], "optB88-vdW": [1.12, 1.12, 5.8, 7.6, 8.9], "RPBE": [0.32, 0.32, 13.0, 13.1, 13.1], "log10_prefactor": 17.4}, {"step": "AlH* → Al* + H*", "times": "3", "rev-vdW-DF2": [0.15, 0.98, 2.7, 4.5, 5.7], "r²SCAN+rVV10": [0.21, 1.08, 1.7, 3.6, 5.0], "optB88-vdW": [0.19, 1.01, 2.4, 4.2, 5.5], "RPBE": [0.26, 1.05, 2.0, 3.9, 5.2], "bonds_at_the_saddle": "Al–H 1.88 Å", "log10_prefactor": 13.1}, {"step": "Ti(CH3NCH2)(N(CH3)2)* + H* → Ti(N(CH3)2)2*", "rev-vdW-DF2": [0.28, 0.8, 4.6, 6.2, 7.3], "r²SCAN+rVV10": [0.32, 0.88, 3.8, 5.5, 6.7], "optB88-vdW": [0.26, 0.81, 4.6, 6.2, 7.3], "RPBE": [0.14, 0.73, 5.5, 6.9, 7.8], "bonds_at_the_saddle": "C–H 1.59 Å", "log10_prefactor": 13.3}, {"step": "AlCl* + H* → AlHCl*", "times": "2", "note": "Its lowest proposed path had no saddle. Any further barrier is the height of a pose on that path over the lowest one.", "rev-vdW-DF2": [0.51, 0.57, 7.3, 8.3, 9.1], "r²SCAN+rVV10": [0.55, 0.64, 6.6, 7.9, 8.8], "optB88-vdW": [0.47, 0.56, 7.4, 8.5, 9.3], "RPBE": [0.42, 0.57, 7.3, 8.4, 9.2], "log10_prefactor": 13.3}, {"step": "AlHCl* + H* → AlH2Cl*", "times": "2", "rev-vdW-DF2": [0.27, 0.42, 8.4, 9.1, 9.7], "r²SCAN+rVV10": [0.32, 0.46, 7.9, 8.7, 9.3], "optB88-vdW": [0.25, 0.42, 8.4, 9.1, 9.6], "RPBE": [0.29, 0.43, 8.2, 9.0, 9.6], "bonds_at_the_saddle": "Al–H 2.26 Å", "log10_prefactor": 12.8}, {"step": "AlH2Cl* → AlH2Cl(g)", "times": "2", "rev-vdW-DF2": [2.11, 2.11, -4.7, -1.0, 1.6], "r²SCAN+rVV10": [2.36, 2.36, -7.4, -3.2, -0.2], "optB88-vdW": [2.04, 2.04, -3.9, -0.3, 2.2], "RPBE": [1.58, 1.58, 1.0, 3.8, 5.7], "log10_prefactor": 17.6}, {"step": "2 H* → H2*", "times": "13/2", "rev-vdW-DF2": [1.09, 1.64, -3.6, -0.4, 1.8], "r²SCAN+rVV10": [1.23, 1.78, -5.1, -1.7, 0.7], "optB88-vdW": [1.04, 1.61, -3.3, -0.1, 2.0], "RPBE": [0.81, 1.47, -1.8, 1.0, 3.1], "bonds_at_the_saddle": "H–H 0.78 Å", "log10_prefactor": 14.0}, {"step": "H2* → H2(g)", "times": "13/2", "rev-vdW-DF2": [0.05, 0.05, 11.7, 11.6, 11.5], "r²SCAN+rVV10": [0.04, 0.04, 11.8, 11.7, 11.6], "optB88-vdW": [0.06, 0.06, 11.6, 11.5, 11.5], "RPBE": [0.0, 0.0, 12.2, 12.0, 11.9], "log10_prefactor": 12.0}, {"step": "Ti(N(CH3)2)2Cl* → Ti(N(CH3)2)Cl* + N(CH3)2*", "rev-vdW-DF2": [0.22, 0.85, 3.8, 5.3, 6.4], "r²SCAN+rVV10": [0.32, 0.97, 2.6, 4.3, 5.5], "optB88-vdW": [0.24, 0.87, 3.6, 5.1, 6.2], "RPBE": [0.09, 0.86, 3.7, 5.2, 6.3], "bonds_at_the_saddle": "Ti–N 2.87 Å", "log10_prefactor": 12.8}, {"step": "Ti(N(CH3)2)Cl* → TiCl* + N(CH3)2*", "rev-vdW-DF2": [0.67, 1.09, 0.8, 2.8, 4.2], "r²SCAN+rVV10": [0.78, 1.22, -0.6, 1.7, 3.2], "optB88-vdW": [0.66, 1.11, 0.7, 2.7, 4.1], "RPBE": [0.61, 1.17, 0.0, 2.1, 3.6], "bonds_at_the_saddle": "Ti–N 2.88 Å", "log10_prefactor": 12.4}, {"step": "AlH* + N(CH3)2* → AlH(N(CH3)2)*", "times": "2", "rev-vdW-DF2": [-0.22, 0.52, 7.7, 8.6, 9.3], "r²SCAN+rVV10": [-0.26, 0.57, 7.2, 8.2, 8.9], "optB88-vdW": [-0.23, 0.51, 7.8, 8.8, 9.4], "RPBE": [-0.28, 0.42, 8.8, 9.6, 10.1], "bonds_at_the_saddle": "Al–N 3.31 Å", "log10_prefactor": 13.2}, {"step": "AlH(N(CH3)2)* + H* → AlH2(N(CH3)2)*", "times": "2", "rev-vdW-DF2": [0.46, 0.58, 6.3, 7.4, 8.2], "r²SCAN+rVV10": [0.49, 0.62, 5.9, 7.1, 7.9], "optB88-vdW": [0.4, 0.57, 6.4, 7.5, 8.2], "RPBE": [0.36, 0.63, 5.8, 7.0, 7.8], "bonds_at_the_saddle": "Al–H 1.92 Å", "log10_prefactor": 12.5}, {"step": "AlH2(N(CH3)2)* → AlH2(N(CH3)2)(g)", "times": "2", "rev-vdW-DF2": [2.27, 2.27, -5.3, -1.3, 1.5], "r²SCAN+rVV10": [2.55, 2.55, -8.3, -3.7, -0.6], "optB88-vdW": [2.25, 2.25, -5.2, -1.1, 1.6], "RPBE": [1.49, 1.49, 3.0, 5.6, 7.4], "log10_prefactor": 18.7}, {"step": "TiCl* → Ti* + Cl*", "rev-vdW-DF2": [0.88, 0.96, 2.1, 3.9, 5.1], "r²SCAN+rVV10": [1.01, 1.1, 0.6, 2.6, 4.0], "optB88-vdW": [0.9, 0.96, 2.1, 3.9, 5.1], "RPBE": [1.01, 1.03, 1.4, 3.3, 4.6], "bonds_at_the_saddle": "Ti–Cl 3.87 Å", "log10_prefactor": 12.3}, {"step": "Ti(N(CH3)2)2* + Cl* → Ti(N(CH3)2)2Cl*", "rev-vdW-DF2": [-0.46, 0.06, 11.8, 11.9, 12.0], "r²SCAN+rVV10": [-0.55, 0.1, 11.4, 11.6, 11.8], "optB88-vdW": [-0.51, 0.01, 12.3, 12.3, 12.4], "RPBE": [-0.38, 0.04, 12.0, 12.1, 12.2], "bonds_at_the_saddle": "Ti–Cl 3.40 Å", "log10_prefactor": 12.4}, {"step": "Ti* → Ti(s)", "reaction_energy_eV": {"rev-vdW-DF2": -0.58, "r²SCAN+rVV10": -0.61, "optB88-vdW": -0.57, "RPBE": -0.46}}, {"step": "1/3 Ti(s) + Al* → 1/3 Al3Ti(s)", "times": "3", "reaction_energy_eV": {"rev-vdW-DF2": -0.77, "r²SCAN+rVV10": -0.89, "optB88-vdW": -0.74, "RPBE": -0.82}}]}]}, "competing_reactions": {"fastest_steps_of_each_reactant_and_ligand": {"Ti(N(CH3)2)2Cl2*": [{"step": "Ti(N(CH3)2)2Cl2* + Al* → Ti(N(CH3)2)2Cl* + AlCl*", "rev-vdW-DF2": [-0.58, 0.42, 8.4, 9.2, 9.7], "r²SCAN+rVV10": [-0.71, 0.45, 8.1, 8.9, 9.5], "optB88-vdW": [-0.58, 0.44, 8.2, 9.0, 9.6], "RPBE": [-0.95, 0.43, 8.2, 9.0, 9.6], "bonds_at_the_saddle": "Ti–Cl 3.01 Å, Cl–Al 2.48 Å", "log10_prefactor": 12.9}, {"step": "Ti(N(CH3)2)2Cl2* → Ti(N(CH3)2)2Cl* + Cl*", "values": "as above"}, {"step": "Ti(N(CH3)2)2Cl2* → Ti(N(CH3)2)Cl2* + N(CH3)2*", "rev-vdW-DF2": [0.03, 0.67, 7.0, 8.2, 9.0], "r²SCAN+rVV10": [0.08, 0.75, 6.1, 7.4, 8.4], "optB88-vdW": [0.05, 0.68, 6.9, 8.1, 9.0], "RPBE": [-0.2, 0.57, 8.0, 9.0, 9.8], "bonds_at_the_saddle": "Ti–N 3.49 Å", "log10_prefactor": 14.0}, {"step": "Ti(N(CH3)2)2Cl2* → Ti(N(CH3)2)2Cl2(g)", "rev-vdW-DF2": [2.32, 2.32, -2.0, 2.1, 5.0], "r²SCAN+rVV10": [2.51, 2.51, -3.9, 0.5, 3.6], "optB88-vdW": [2.41, 2.41, -2.9, 1.4, 4.4], "RPBE": [0.43, 0.43, 13.0, 13.1, 13.1], "log10_prefactor": 22.6}], "AlH3(N(CH3)3)*": [{"step": "AlH3(N(CH3)3)* → AlH2(N(CH3)3)* + H*", "values": "as above"}, {"step": "AlH3(N(CH3)3)* → AlH3* + N(CH3)3*", "rev-vdW-DF2": [0.22, 1.01, 2.7, 4.5, 5.8], "r²SCAN+rVV10": [0.3, 1.14, 1.4, 3.4, 4.8], "optB88-vdW": [0.22, 0.97, 3.2, 4.9, 6.1], "RPBE": [0.23, 0.82, 4.8, 6.3, 7.2], "bonds_at_the_saddle": "Al–N 3.24 Å", "log10_prefactor": 13.4}, {"step": "AlH3(N(CH3)3)* → AlH3(N(CH3)3)(g)", "rev-vdW-DF2": [1.9, 1.9, -1.9, 1.5, 3.9], "r²SCAN+rVV10": [2.16, 2.16, -4.6, -0.8, 1.9], "optB88-vdW": [1.82, 1.82, -1.0, 2.2, 4.5], "RPBE": [1.03, 1.03, 7.4, 9.2, 10.4], "log10_prefactor": 18.2}], "N(CH3)2*": [{"step": "N(CH3)2* → CH3NCH2* + H*", "rev-vdW-DF2": [0.08, 1.21, 1.8, 3.8, 5.2], "r²SCAN+rVV10": [0.04, 1.27, 1.1, 3.2, 4.7], "optB88-vdW": [0.16, 1.28, 1.1, 3.2, 4.6], "RPBE": [0.51, 1.42, -0.4, 1.9, 3.6], "bonds_at_the_saddle": "C–H 1.54 Å", "log10_prefactor": 14.4}, {"step": "N(CH3)2* → CH3N* + CH3*", "rev-vdW-DF2": [-0.42, 1.88, -5.5, -2.1, 0.2], "r²SCAN+rVV10": [-0.47, 1.97, -6.5, -3.0, -0.5], "optB88-vdW": [-0.47, 1.84, -5.1, -1.8, 0.5], "RPBE": [-0.35, 1.95, -6.3, -2.8, -0.4], "bonds_at_the_saddle": "C–N 2.12 Å", "log10_prefactor": 14.4}], "N(CH3)3*": [{"step": "N(CH3)3* → N(CH3)3(g)", "values": "as above"}, {"step": "N(CH3)3* → CH3N(CH2)CH3* + H*", "rev-vdW-DF2": [0.03, 1.58, -2.2, 0.4, 2.3], "r²SCAN+rVV10": [0.04, 1.67, -3.2, -0.5, 1.5], "optB88-vdW": [0.02, 1.64, -2.9, -0.2, 1.7], "RPBE": [0.24, 1.82, -4.8, -1.7, 0.4], "bonds_at_the_saddle": "C–H 1.55 Å", "log10_prefactor": 14.2}]}, "the_precursor_alone": {"about": "One dose and purge of the precursor on the clean face at 400 °C, in rev-vdW-DF2's simulation.", "gases_given_off_less_taken_up_per_nm2": {"H2(g)": 13, "Ti(N(CH3)2)2Cl2(g)": -3.3, "CH3NCH2(g)": 2.7, "TiCl4(g)": 1.6, "TiCl3(g)": 0.035, "HN(CH3)2(g)": 0.013, "AlCl(g)": 0.0055}, "left_on_each_nm2": {"C*": 7.9, "N*": 4.0, "Ti*": 0.21, "H*": 0.063}, "one_of_its_routes": "1/4 TiAl(s) + Ti(N(CH3)2)2Cl2(g) → 1/4 Ti3Al(s) + 1/2 TiCl4(g) + 2 CH3NCH2(g) + H2(g)", "steps": [{"step": "Ti(N(CH3)2)2Cl2(g) → Ti(N(CH3)2)2Cl2*", "values": "as above"}, {"step": "Ti(N(CH3)2)2Cl2* → Ti(N(CH3)2)2Cl* + Cl*", "times": "1/2", "values": "as above"}, {"step": "Ti(N(CH3)2)2Cl2* → Ti(N(CH3)2)Cl2* + N(CH3)2*", "times": "1/2", "values": "as above"}, {"step": "Ti(N(CH3)2)2Cl* → Ti(N(CH3)2)2* + Cl*", "times": "1/2", "values": "as above"}, {"step": "Ti(N(CH3)2)2* → Ti(CH3NCH2)(N(CH3)2)* + H*", "times": "1/2", "values": "as above"}, {"step": "Ti(CH3NCH2)(N(CH3)2)* → Ti(N(CH3)2)* + CH3NCH2*", "times": "1/2", "rev-vdW-DF2": [1.08, 1.75, -5.6, -2.3, -0.1], "r²SCAN+rVV10": [1.22, 1.97, -7.9, -4.3, -1.7], "optB88-vdW": [1.15, 1.69, -4.9, -1.8, 0.4], "RPBE": [1.35, 1.77, -5.8, -2.5, -0.2], "bonds_at_the_saddle": "Ti–N 3.69 Å", "log10_prefactor": 13.1}, {"step": "Ti(N(CH3)2)Cl2* → TiCl2* + N(CH3)2*", "times": "1/2", "rev-vdW-DF2": [0.31, 0.93, 3.1, 4.8, 6.0], "r²SCAN+rVV10": [0.4, 1.08, 1.5, 3.5, 4.9], "optB88-vdW": [0.32, 0.92, 3.2, 4.9, 6.1], "RPBE": [0.21, 0.82, 4.3, 5.8, 6.9], "bonds_at_the_saddle": "Ti–N 3.32 Å", "log10_prefactor": 13.0}, {"step": "Ti(N(CH3)2)* + Cl* → Ti(N(CH3)2)Cl*", "times": "1/2", "rev-vdW-DF2": [-0.97, 0.01, 12.4, 12.5, 12.5], "r²SCAN+rVV10": [-1.08, 0.02, 12.3, 12.4, 12.4], "optB88-vdW": [-0.99, 0.0, 12.7, 12.7, 12.6], "RPBE": [-1.0, 0.0, 12.6, 12.6, 12.6], "bonds_at_the_saddle": "Ti–Cl 3.86 Å", "log10_prefactor": 12.5}, {"step": "Ti(N(CH3)2)Cl* → TiCl* + N(CH3)2*", "times": "1/2", "values": "as above"}, {"step": "N(CH3)2* → CH3NCH2* + H*", "times": "3/2", "values": "as above"}, {"step": "CH3NCH2* → CH3NCH2(g)", "times": "2", "rev-vdW-DF2": [1.55, 1.55, 2.1, 4.9, 6.9], "r²SCAN+rVV10": [1.66, 1.66, 1.0, 3.9, 6.0], "optB88-vdW": [1.52, 1.52, 2.4, 5.1, 7.0], "RPBE": [0.44, 0.44, 13.0, 13.1, 13.1], "log10_prefactor": 18.5}, {"step": "TiCl* → Ti* + Cl*", "times": "1/2", "values": "as above"}, {"step": "TiCl2* + Cl* → TiCl3*", "times": "1/2", "rev-vdW-DF2": [-0.34, 0.07, 11.7, 11.8, 11.9], "r²SCAN+rVV10": [-0.39, 0.08, 11.5, 11.7, 11.8], "optB88-vdW": [-0.33, 0.06, 11.8, 11.9, 12.0], "RPBE": [-0.25, 0.09, 11.4, 11.5, 11.7], "bonds_at_the_saddle": "Ti–Cl 3.30 Å", "log10_prefactor": 12.4}, {"step": "TiCl3* + Cl* → TiCl4*", "times": "1/2", "rev-vdW-DF2": [-0.47, 0.1, 11.3, 11.5, 11.6], "r²SCAN+rVV10": [-0.56, 0.1, 11.3, 11.5, 11.6], "optB88-vdW": [-0.48, 0.09, 11.4, 11.6, 11.7], "RPBE": [-0.31, 0.15, 10.7, 11.0, 11.2], "bonds_at_the_saddle": "Ti–Cl 4.13 Å", "log10_prefactor": 12.4}, {"step": "TiCl4* → TiCl4(g)", "times": "1/2", "rev-vdW-DF2": [2.45, 2.45, -7.9, -3.6, -0.5], "r²SCAN+rVV10": [2.63, 2.63, -9.9, -5.2, -1.9], "optB88-vdW": [2.5, 2.5, -8.4, -4.0, -0.9], "RPBE": [1.27, 1.27, 4.6, 6.8, 8.3], "log10_prefactor": 17.9}, {"step": "2 H* → H2*", "values": "as above"}, {"step": "H2* → H2(g)", "values": "as above"}, {"step": "Ti* → Ti(s)", "times": "1/2", "values": "as above"}, {"step": "3/2 TiAl(s) → 1/2 Ti3Al(s) + Al*", "times": "1/6", "reaction_energy_eV": {"rev-vdW-DF2": 0.91, "r²SCAN+rVV10": 1.05, "optB88-vdW": 0.88, "RPBE": 0.95}}, {"step": "3 Ti(s) + Al* → Ti3Al(s)", "times": "1/6", "reaction_energy_eV": {"rev-vdW-DF2": -1.37, "r²SCAN+rVV10": -1.55, "optB88-vdW": -1.34, "RPBE": -1.4}}]}, "by_thermodynamics": {"about": "Each reactant's most favourable overall reaction by itself or with the film, whatever its rate, among the calculated solids and this network's gases, by rev-vdW-DF2's free energy at 300 °C.", "Ti(N(CH3)2)2Cl2": {"reaction": "28 TiAl(s) + Ti(N(CH3)2)2Cl2(g) → 14 TiAl2(s) + TiCl2(s) + 2 Ti2N(s) + 6 TiH2(s) + 4 TiC(s)", "electronic energy, and free energy at 200, 300 and 400 °C with each gas at 1 bar, in eV": {"rev-vdW-DF2": [-18.62, -17.12, -16.6, -16.11], "r²SCAN+rVV10": [-19.68, -18.17, -17.66, -17.16], "optB88-vdW": [-18.77, -17.26, -16.74, -16.25], "RPBE": [-12.7, -11.2, -10.68, -10.19]}, "agreement": "The functionals agree on the sign at 300 °C, where they differ by up to 6.98 eV, or 45% of its mean size."}, "AlH3(N(CH3)3)": {"reaction": "23 TiAl(s) + AlH3(N(CH3)3)(g) → 12 TiAl2(s) + Ti2N(s) + 6 TiH2(s) + 3 TiC(s)", "electronic energy, and free energy at 200, 300 and 400 °C with each gas at 1 bar, in eV": {"rev-vdW-DF2": [-14.9, -13.68, -13.28, -12.91], "r²SCAN+rVV10": [-15.83, -14.61, -14.22, -13.84], "optB88-vdW": [-14.8, -13.59, -13.19, -12.82], "RPBE": [-11.06, -9.85, -9.45, -9.08]}, "agreement": "The functionals agree on the sign at 300 °C, where they differ by up to 4.77 eV, or 38% of its mean size."}}, "decomposition_in_the_gas": {"method": "Single points in Gaussian bases in our DFT code, on PBE0-D3(BJ) structures, for the single steps that a search with the learned potential OrbMol-v2 found likeliest. Saddles have transition-state theory's rates, and bonds that break without one a ceiling, from rejoining at every collision. The rates are for 10 Pa of the vapour in 100 Pa of N2, and are forward ones alone, so less is lost where the products rejoin. Surfaces, chains and routes of several steps aren't counted, and can be far faster. Against 5 measured rates of silanes' and aluminium alkyls' eliminations at high pressure, the rates were off by a mean factor of 18.1 in ωB97M-V, 19.8 in PBE0-D3(BJ) and 86.0 in r²SCAN-D4. As free-energy barriers, in ωB97M-V, 8 differences between them of over 0.2 eV (0.68 on average) were 29% off, and 100% had the right sign. So ωB97M-V missed our pass mark (tenfold, with differences under 50% off and 85% right in sign). No transition metal's rate was checked, nor the slowing at low pressure. These rates aren't in the simulation.", "Ti(N(CH3)2)2Cl2": {"fastest_at_400_°C": "Ti(N(CH3)2)2Cl2 → Ti(CH3NCH2)Cl2 + HN(CH3)2", "log10 of the calculated channels' forward rate per second at 200, 300 and 400 °C": {"ωB97M-V": [-5.5, -2.4, -0.1], "PBE0-D3(BJ)": [-4.7, -1.2, 0.9], "r²SCAN-D4": [-6.1, -1.7, 0.5], "ωB97M(2)": [-5.4, -2.3, -0.1], "CCSD(T)": [-5.7, -2.2, 0.0]}}, "AlH3(N(CH3)3)": {"fastest_at_400_°C": "AlH3(N(CH3)3) → AlH3 + N(CH3)3", "log10 of a ceiling on the calculated channels' forward rate per second at 200, 300 and 400 °C": {"ωB97M-V": [2.3, 4.2, 5.3], "PBE0-D3(BJ)": [2.3, 4.2, 5.3], "r²SCAN-D4": [2.0, 4.1, 5.2], "ωB97M(2)": [2.2, 4.2, 5.3], "CCSD(T)": [2.1, 4.1, 5.3]}}}}, "simulated_growth": {"about": "Simulated every 25 °C. Growth is the metal's atoms a nm² in the last cycle, and counts from 0.15. That deposit may then still be changing, by tenfold or more. What one reactant deposits otherwise is named at about that share, and etching is a net loss of the metal. Such rates assume an endless supply of gas. Self-limited growth needn't be saturated, since the cycle may clear the residues that stop a reactant by itself. A window is where growth is self-limited, the metal's share of the deposit is within 9 at.% of the film's, the precursor doesn't go on depositing with its residues, and no foreign solid is named. One is named only if it's favoured at the end of every dose (in unlimited growth, of the precursor's), among the elements and the incomplete set of compounds, nearly all binary, that were calculated. The face also has to hold over one atom a nm² of each of its foreign elements, even if only in whole ligands, so a solid may be favoured within a window too. Of several, the one that gains most for each of its atoms is named, though another may be more stable. Where the cycles swing, and no solid passes that test in all of them, one that passes it in over half of them is named. All four functionals put every checked deposition from a halide, a carbonyl or RuO4 too far uphill, by about half of its enthalpy's mean size, so a lack of growth, or etching, may be false even where they agree.", "doubt": "Any metal from the precursor by itself grows at this compound face's rates, though it would soon cover the face, so such growth may be false. The precursor's carbon has no sink in the model's main runs, so any that stays shuts the face, and limits the growth by assumption. A lack of deposition by the precursor alone, or a window's upper end, is therefore no sign that it's stable. In the other limit, if its carbon can also become graphite with no barrier, which may be too easy, the precursor alone first goes on depositing at 400 °C in rev-vdW-DF2. Only bare C atoms and chains become graphite, so any other fragments can jam the face, and delay that by over 100 K. No calculated solid limits how fast AlH3, AlH2Cl and AlHCl2 can leave, so that volatility is assumed. Near or below the simulated amounts of C* and N*, DFT's layers rebuild the face or react, so their saturation is unsure, and a real face may go on reacting.", "rev-vdW-DF2": {"outcomes": {"50 °C": "no growth of TiAl, with solid TiC favoured", "75 to 175 °C": "the cycles deposit an excess of the co-reactant's metal, with solid AlN favoured; the co-reactant by itself, from the clean face, goes on depositing its own metal", "200 °C": "the cycles deposit an excess of the co-reactant's metal, off the film's composition, with solid AlN favoured; the co-reactant by itself, from the clean face, goes on depositing its own metal", "225 to 350 °C": "no growth of TiAl, with solid AlN favoured; the co-reactant by itself, from the clean face, goes on depositing its own metal", "375 to 425 °C": "no growth of TiAl, with solid TiN favoured; the co-reactant by itself, from the clean face, goes on depositing its own metal", "450 °C": "the cycles deposit an excess of the co-reactant's metal, with solid AlN favoured; a dose converts or removes nearly all of the main solid within reach, so the amounts may depend on that assumed depth; the co-reactant by itself, from the clean face, goes on depositing its own metal", "475 to 525 °C": "the cycles deposit an excess of the co-reactant's metal, off the film's composition, with solid AlN favoured; the co-reactant by itself, from the clean face, goes on depositing its own metal", "550 to 650 °C": "the cycles deposit an excess of the co-reactant's metal, off the film's composition, with solid AlN favoured; a dose converts or removes nearly all of the main solid within reach, so the amounts may depend on that assumed depth; the co-reactant by itself, from the clean face, goes on depositing its own metal"}, "°C": [100, 150, 250, 300, 350, 400], "Ti in a cycle": [0, 0.02, 0, 0, 0.0087, 0.0073], "Al in a cycle": [8.0, 0, 0, 0, 0.015], "Ti from the precursor alone, with no sink for its carbon": [-0.032, -0.0094, -0.0056, 0.024, 0.026, 0.018, 0], "Ti from the precursor alone, if its residues can form solids, and its carbon graphite, with no barrier": [-0.032, -0.0094, -0.0072, 0.032, 0, 0.008, 0.15], "atoms from AlH3(N(CH3)3) alone, in one dose after a long exposure of the clean face": [7.8, 2400, 21000, 130000, 550000, 1800000], "earlier_cycles_that_did_grow_where_the_last_doesn't,_if_ten_or_more": {"225 °C": 70, "250 °C": 42, "275 °C": 14}, "where_the_layer_swings_from_cycle_to_cycle_so_that_the_last_ones'_mean_is_given": "450 to 550 °C", "C left in broken ligands by its first dose": [4.0, 3.3, 4.1, 4.2, 4.6, 6.7, 7.9], "at_50_°C_where_the_cycles_give_no_growth": {"left_on_each_nm2": {"H*": 18, "Al*": 6.3, "AlH3*": 3.5, "AlH3Cl*": 2.0}, "most_limiting_step": "The face is still slowly filling with C, Cl and N, of which the doses remove less than they bring."}}, "r²SCAN+rVV10": {"outcomes": {"50 to 75 °C": "no growth of TiAl, with solid TiC favoured", "100 °C": "no growth of TiAl, with solid AlN favoured; the co-reactant by itself, from the clean face, goes on depositing its own metal", "125 to 225 °C": "the cycles deposit an excess of the co-reactant's metal, with solid AlN favoured; the co-reactant by itself, from the clean face, goes on depositing its own metal", "250 to 275 °C": "the cycles deposit an excess of the co-reactant's metal, off the film's composition, with solid AlN favoured; the co-reactant by itself, from the clean face, goes on depositing its own metal", "300 to 425 °C": "no growth of TiAl, with solid AlN favoured; the co-reactant by itself, from the clean face, goes on depositing its own metal", "450 to 475 °C": "no growth of TiAl, with solid TiN favoured; the co-reactant by itself, from the clean face, goes on depositing its own metal", "525 to 600 °C": "the cycles deposit an excess of the co-reactant's metal, off the film's composition, with solid AlN favoured; the co-reactant by itself, from the clean face, goes on depositing its own metal", "625 to 650 °C": "the cycles deposit an excess of the co-reactant's metal, off the film's composition, with solid AlN favoured; a dose converts or removes nearly all of the main solid within reach, so the amounts may depend on that assumed depth; the co-reactant by itself, from the clean face, goes on depositing its own metal"}, "°C": [100, 150, 250, 300, 350, 400], "Ti in a cycle": [0, 0, 0.027, 0, 0, 0.013], "Al in a cycle": [0.64, 30, 540, 0, 0, 0.04], "Ti from the precursor alone, with no sink for its carbon": [-0.0057, -0.064, -0.0066, -0.0062, 0.005, 0.02, 0.023], "atoms from AlH3(N(CH3)3) alone, in one dose after a long exposure of the clean face": [0.56, 32, 550, 4500, 31000, 150000, 570000], "still_changing_in_the_last_cycle": "75, 250 to 275, 350 and 400 to 475 °C", "earlier_cycles_that_did_grow_where_the_last_doesn't,_if_ten_or_more": {"300 °C": 66, "325 °C": 24}, "where_the_layer_swings_from_cycle_to_cycle_so_that_the_last_ones'_mean_is_given": "500 to 600 °C", "C left in broken ligands by its first dose": [2.9, 3.7, 3.4, 4.2, 4.2, 4.3, 5.9], "at_100_°C_where_the_cycles_give_no_growth": {"left_on_each_nm2": {"H*": 18, "Al*": 18, "AlH3*": 2.2, "AlH3Cl*": 2.0}, "most_limiting_step": "The face is still slowly filling with C, Cl and N, of which the doses remove less than they bring."}}, "optB88-vdW": {"outcomes": {"50 °C": "no growth of TiAl, with solid TiC favoured", "75 °C": "no growth of TiAl, with solid AlN favoured; the co-reactant by itself, from the clean face, goes on depositing its own metal", "100 to 150 °C": "the cycles deposit an excess of the co-reactant's metal, with solid AlN favoured; the co-reactant by itself, from the clean face, goes on depositing its own metal", "175 to 225 °C": "the cycles deposit an excess of the co-reactant's metal, off the film's composition, with solid AlN favoured; the co-reactant by itself, from the clean face, goes on depositing its own metal", "250 to 325 °C": "no growth of TiAl, with solid AlN favoured; the co-reactant by itself, from the clean face, goes on depositing its own metal", "350 to 475 °C": "no growth of TiAl, with solid TiN favoured; the co-reactant by itself, from the clean face, goes on depositing its own metal", "500 °C": "the cycles deposit an excess of the co-reactant's metal, with solid AlN favoured; a dose converts or removes nearly all of the main solid within reach, so the amounts may depend on that assumed depth; the co-reactant by itself, from the clean face, goes on depositing its own metal; the precursor by itself deposits more if its residues can form TiC", "525 °C": "the cycles deposit an excess of the co-reactant's metal, off the film's composition, with solid AlN favoured; a dose converts or removes nearly all of the main solid within reach, so the amounts may depend on that assumed depth; the co-reactant by itself, from the clean face, goes on depositing its own metal; the precursor by itself deposits more if its residues can form TiC", "550 °C": "the cycles deposit an excess of the co-reactant's metal, off the film's composition, with solid AlN favoured; the co-reactant by itself, from the clean face, goes on depositing its own metal; the precursor by itself deposits more if its residues can form TiC", "575 to 650 °C": "the cycles deposit an excess of the co-reactant's metal, off the film's composition, with solid AlN favoured; a dose converts or removes nearly all of the main solid within reach, so the amounts may depend on that assumed depth; the co-reactant by itself, from the clean face, goes on depositing its own metal"}, "°C": [100, 150, 250, 300, 350, 400], "Ti in a cycle": [0.0057, 0.1, 0.79, 0.012, 0.015, 0.036, 0.016], "Al in a cycle": [2.7, 62, 850, 0, 0, 0.1, 0], "Ti from the precursor alone, with no sink for its carbon": [-0.034, -0.0087, 0, 0.017, 0.024, 0.017, 0], "Ti from the precursor alone, if its residues can form solids, and its carbon graphite, with no barrier": [-0.034, -0.0088, 0, 0.015, 0, 0.04, 0.71], "atoms from AlH3(N(CH3)3) alone, in one dose after a long exposure of the clean face": [2.6, 62, 920, 9000, 60000, 290000, 960000], "still_changing_in_the_last_cycle": "50, 225 to 300 and 350 to 475 °C", "earlier_cycles_that_did_grow_where_the_last_doesn't,_if_ten_or_more": {"250 °C": 92, "275 °C": 64, "300 °C": 70, "325 °C": 18}, "where_the_layer_swings_from_cycle_to_cycle_so_that_the_last_ones'_mean_is_given": "500 to 575 °C", "C left in broken ligands by its first dose": [4.0, 3.2, 4.0, 4.2, 4.4, 6.7, 7.7], "at_75_°C_where_the_cycles_give_no_growth": {"left_on_each_nm2": {"Al*": 18, "H*": 17, "AlH*": 3.9, "AlH3Cl*": 1.9}, "most_limiting_step": "The face is still slowly filling with C, Cl and N, of which the doses remove less than they bring."}}, "RPBE": {"outcomes": {"50 °C": "no growth of TiAl, with solid TiH2 favoured", "75 °C": "no growth of TiAl", "100 to 650 °C": "the cycles deposit an excess of the co-reactant's metal; the co-reactant by itself, from the clean face, goes on depositing its own metal"}, "°C": [100, 150, 250, 300, 350, 400], "Ti in a cycle": [0, 0, 0, 0, 0, 0, 0], "Al in a cycle": [1.3, 37, 410, 3100, 15000, 52000, 140000], "Ti from the precursor alone, with no sink for its carbon": [0, 0, 0, 0, 0, 0, 0], "Ti from the precursor alone, if its residues can form solids, and its carbon graphite, with no barrier": [0, 0, 0, 0, 0, 0, 0], "atoms from AlH3(N(CH3)3) alone, in one dose after a long exposure of the clean face": [1.1, 37, 410, 3100, 15000, 52000, 140000], "C left in broken ligands by its first dose": [0, 0, 0, 0, 0, 0, 0], "at_75_°C_where_the_cycles_give_no_growth": {"left_on_each_nm2": {"Al*": 18, "H*": 11, "AlH*": 6.3}, "most_limiting_step": "Ti(N(CH3)2)* → Ti* + N(CH3)2*, in the dose and purge of AlH3(N(CH3)3). Its barrier on the bare face is 1.02 eV. Made ten times faster both ways, it raises the growth a few cycles later from 5.2e-07 to 2.9e-06, the most of 25 tried that pile up no residue. It makes a bare adatom, which real growth may not need."}}, "rev-vdW-DF2, if every adsorbate crowds every other": {"50 °C": "no growth of TiAl, with solid TiC favoured", "75 °C": "no growth of TiAl, with solid TiC favoured; the co-reactant by itself, from the clean face, goes on depositing its own metal", "100 °C": "the cycles deposit an excess of the co-reactant's metal, with solid AlN favoured; the co-reactant by itself, from the clean face, goes on depositing its own metal", "125 to 325 °C": "the cycles deposit an excess of the co-reactant's metal; the co-reactant by itself, from the clean face, goes on depositing its own metal", "350 °C": "the cycles deposit an excess of the co-reactant's metal, with solid AlN favoured; the co-reactant by itself, from the clean face, goes on depositing its own metal", "375 to 450 °C": "the cycles deposit an excess of the co-reactant's metal, with solid AlN favoured; the co-reactant by itself, from the clean face, goes on depositing its own metal; the precursor by itself deposits more if its residues can form TiC", "475 to 650 °C": "the cycles deposit an excess of the co-reactant's metal; the co-reactant by itself, from the clean face, goes on depositing its own metal; the precursor by itself deposits more if its residues can form TiC"}, "rev-vdW-DF2, if a metal atom can join or leave the film with one halogen, as at a kink": {"50 °C": "no growth of TiAl, with solid AlN favoured", "75 to 125 °C": "the cycles deposit an excess of the co-reactant's metal, with solid AlN favoured; the co-reactant by itself, from the clean face, goes on depositing its own metal", "150 to 175 °C": "the cycles deposit an excess of the co-reactant's metal, off the film's composition, with solid AlN favoured; the co-reactant by itself, from the clean face, goes on depositing its own metal", "200 °C": "the cycles deposit an excess of the co-reactant's metal, with solid AlN favoured; the co-reactant by itself, from the clean face, goes on depositing its own metal", "225 to 350 °C": "no growth of TiAl, with solid AlN favoured; the co-reactant by itself, from the clean face, goes on depositing its own metal", "375 to 425 °C": "no growth of TiAl, with solid TiN favoured; the co-reactant by itself, from the clean face, goes on depositing its own metal", "450 °C": "the cycles deposit an excess of the co-reactant's metal, with solid AlN favoured; a dose converts or removes nearly all of the main solid within reach, so the amounts may depend on that assumed depth; the co-reactant by itself, from the clean face, goes on depositing its own metal", "475 to 525 °C": "the cycles deposit an excess of the co-reactant's metal, off the film's composition, with solid AlN favoured; the co-reactant by itself, from the clean face, goes on depositing its own metal", "550 to 650 °C": "the cycles deposit an excess of the co-reactant's metal, off the film's composition, with solid AlN favoured; a dose converts or removes nearly all of the main solid within reach, so the amounts may depend on that assumed depth; the co-reactant by itself, from the clean face, goes on depositing its own metal"}}, "one_simulated_cycle": {"about": "Only the largest amounts are given.", "doses": [{"dose": "Ti(N(CH3)2)2Cl2", "gases_given_off_less_taken_up": {"H2(g)": 1.1, "Ti(N(CH3)2)2Cl2(g)": -0.37, "AlHCl2(g)": 0.065, "AlCl3(g)": 0.056, "AlH2(N(CH3)2)(g)": 0.011, "TiCl4(g)": 0.0069}, "left_after_its_purge": {"Al*": 18, "N*": 8.2, "H*": 5.9, "Ti(CH3NCH2)(N(CH3)2)*": 1.6, "AlCl*": 1.3, "AlH*": 1.1}, "change_in_solids": {"Al(s)": 0.024}}, {"dose": "AlH3(N(CH3)3)", "gases_given_off_less_taken_up": {"H2(g)": 2600, "AlH3(N(CH3)3)(g)": -2000, "N(CH3)3(g)": 2000, "AlH3(g)": 270, "AlH2(N(CH3)2)(g)": 0.54, "CH4(g)": 0.17}, "left_after_its_purge": {"Al*": 18, "N*": 8.2, "H*": 6.5, "AlH*": 1.9, "Ti(CH3NCH2)(N(CH3)2)*": 1.0, "AlCl*": 0.73}, "change_in_solids": {"Al3Ti(s)": 0.34}}], "atoms_still_piling_up_in_each_cycle": {"N": 0.09, "C": 0.011}}, "simulated_window_up_to_400_°C": {"rev-vdW-DF2": "none", "r²SCAN+rVV10": "none", "optB88-vdW": "none", "RPBE": "none", "agreement": "No functional has one.", "rev-vdW-DF2, if every adsorbate crowds every other": "none", "rev-vdW-DF2, if a metal atom can join or leave the film with one halogen, as at a kink": "none"}}